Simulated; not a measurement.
{"formula": "BaTiO3", "space_group": "P6_3/mmc", "property": "point defect", "of": {"defect": "Al on Ti's site", "site": ["Ti", "2a", 0, 0, 0]}, "method": {"name": "HSE06 supercell at one k-point, with the atoms held where r²SCAN left them after a search in PBEsol, and corrected for its size", "program": "VASP 6.6.1, with our DFT code for the band gap and the permittivities, and pydefect 0.10.1 for the correction", "known_error": "Only two deep acceptors' levels were checked, which were 0.06 and 0.13 eV deeper than measured; it binds localised holes less deeply than our study in r²SCAN, by up to 2 eV in the widest gaps."}, "notes": ["This Al has no valence electron left to give once the defect's charge is −1, so at +1 the further holes are on the host's atoms. Only the nearest neighbours are listed, so longer bonds may be left out.", "In such a compound of Ti, HSE06's gap may be too wide as well as too narrow, and the levels' depths err with it.", "The remaining notes are on the crystal's structure and ground state.", "The crystal lies 8 meV per atom above another structure of this formula, a measured one (COD 9016624) in space group R3m.", "A real form can lie above another if it is made at high pressure or temperature. DFT can also misrank two forms, as r²SCAN puts rutile above anatase, and hcp Co above bcc.", "The gap in r²SCAN is typically 20 to 30% too narrow, by our tests."], "caution": "Some of these results are doubtful; see the notes after them.", "structure": {"cell": {"a": 5.727, "c": 13.954}, "sites": [["Ba", "2b", 0, 0, 0.25], ["Ba", "4f", "1/3", "2/3", 0.097], ["Ti", "2a", 0, 0, 0], ["Ti", "4f", "1/3", "2/3", 0.6537], ["O", "6h", 0.5179, 0.0358, 0.25], ["O", "12k", 0.1652, 0.3304, 0.5806]], "relaxed_in": "r²SCAN", "starting_structure": "a measured one from the Crystallography Open Database"}, "values": {"host_band_gap_eV": 3.32, "stable_charges": null, "transition_levels": [{"charges": "+1/-1", "above_valence_band_eV": null, "below_conduction_band_eV": null}]}, "ground_state": {"method": "r²SCAN", "program": "our DFT code", "energy_above_hull_meV_per_atom": 8, "magnetic_order": "none"}, "notes_on_the_results": {"notes": ["The perfect crystal gains by a distortion that a defect or a carrier set off in another calculation, so it is probably unstable at 0 K, and these numbers are for the undistorted form.", "Charges from +1 to −1 were calculated, in a supercell of 90 atoms whose images lie 9.9 Å apart. There, at one mean-value k-point, away from Γ, VASP relaxed ten defect structures with PBEsol, and then, with r²SCAN, the best at each charge that the defect held. A relaxation stops, often at its first step in the second functional, once it is predicted to gain under 4 meV more in the first or 8 meV in the second, and that gain is counted. One that runs out of steps may have up to 50 meV left. The size correction (after Kumagai and Oba) uses a static permittivity taken as 121 to over 200 by axis. In our DFT code's perturbation theory with r²SCAN a polar vibration is imaginary, at 123i cm⁻¹, so the crystal has no static permittivity of its own, and that vibration is taken as real and very soft. Of two sites it is on the one that is lowest at a charge of −1, by 0.14 eV in PBEsol. Its other charges were started only there, and on another site its levels may differ.", "VASP then ran HSE06 on three of the defect's structures and on the perfect cell, with the atoms held. Those are the states that were stable in r²SCAN or might become so, and the hybrid hasn't tested any other charge. The valence-band top is the perfect cell's highest level, moved by r²SCAN's step from its k-point to the true top, and the gap of 3.3 eV is HSE06's by our DFT code.", "The study in r²SCAN has these doubts. At a charge of +1, but for the move of the valence-band top to HSE06's, holes are bound hardly more deeply than in the perfect crystal, if at all, and may lie on the host. So that charge isn't counted. The charge 0 misses being stable by 0.14 eV. But its hole is taken to move with the valence-band top from r²SCAN to HSE06, which adds 0.72 eV, while those at +1 aren't, in much the same structure. So it may be stable, and its energy and levels aren't settled. Whether a charge more positive than 0 is stable isn't known, since that turns on an energy that this method can't give. The hybrid ran only on its structures, so a level beside a charge of +1 isn't settled here either.", "As the Fermi level rises through the gap, the defect's charge seems to go from +1 to −1. (+1/−1) isn't settled, and came out 0.61 eV above the valence-band top and 2.70 eV below the conduction-band bottom. It takes more than one electron at once (negative U), and there the charge 0 lies 0.38 eV higher.", "Counting from the valence-band top, the study from r²SCAN's energies, in the same gap, has (+1/−1) at 0.43 eV. Not all of that study's levels are settled.", "At a charge of −1, it has 6 O at 1.97 Å, where Ti had 6 O at 1.99 Å. At a charge of +1, it has 6 O at 1.82 to 1.99 Å, where Ti had 6 O at 1.99 Å, and two O have formed a bond of 1.56 Å.", "At a charge of +1, HSE06 leaves a force of 0.8 eV/Å, net of any in the perfect cell, on an atom, so that state might gain up to some tenths of an eV by relaxing."]}, "run_times": {"this_property": ["Our DFT code, r²SCAN single point (30 atoms, 32 k-points): 21 s on 4 vCPUs (Intel Xeon Platinum 8488C).", "Our DFT code, HSE06 single point (30 atoms, 32 k-points): 66 s on 16 vCPUs (AMD EPYC).", "Our DFT code, r²SCAN single point with band energies (30 atoms, 75 k-points, bands at 4 k-points): 23 s on 4 vCPUs (Intel Xeon 6975P-C).", "Our DFT code, r²SCAN DFPT Γ-point phonons, permittivity and Born charges with their ground state (30 atoms, 50 k-points, further k-points of its own for the field's response): 1.8 min on 16 vCPUs (AMD EPYC).", "pydefect, finite-size charge corrections, 17 runs: 2 to 5 s each on 4 vCPUs, summing to 46 s.", "Its runs, timed or not, include those on the perfect crystal, and the semilocal search for the defect's structures."]}}